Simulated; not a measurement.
{"formula": "ZrVCo", "space_group": "Amm2", "property": "relaxed structure and formation energy", "method": {"name": "r²SCAN", "program": "dft", "known_error": "On magnetic metals in our tests, it missed measured formation enthalpies by 0.08 eV per atom and volumes by 2% on average. Its competing phases and elements may have used any of our builds. Put on one zero, their energies agreed within 0.13 meV per atom in nine of ten, but about one magnetic run in fifty ended in another state."}, "notes": ["A learned potential took the relaxation's first steps, and DFT finished it. No distortion of lower symmetry was looked for, except any that an order of spins or orbitals brings, so the crystal may be unstable against one.", "The hull is built from a list of measured and predicted phases of these elements, in the same method. Most of those were relaxed by a learned potential and then loosely by DFT, which in a few left the potential's cell as it was.", "In our tests the cohesive energies of 22 transition metals missed by 0.4 eV per atom on average, and a compound carries its elements' errors in proportion.", "The states at the Fermi level are averaged over about 0.1 eV.", "A label such as Zr1 counts that element's sites, in the structure's order.", "The formation energy is relative to ω-Zr (lower in r²SCAN than its usual form), bcc V and ferromagnetic fcc Co (lower in r²SCAN than its usual form).", "The relaxed crystal is itself among the listed phases, one from the Materials Project.", "r²SCAN puts the magnetic metals Cr, Fe and Co too low in energy beside many of their compounds, so one that has been made can seem unstable, most of all where that element is among its competing phases. In our tests, the formation energies of CoSb, Co₂P, Zr₂Co, HfCo₂, FeGe, FeSi and Cr₃Si lay about 0.1 to 0.2 eV per atom above measured ones, but those of Pt's alloys with Cr or Fe (CrPt₃, FePt, FePt₃ and Fe₃Pt) lay about as far below.", "r²SCAN can give a metal moments that are too large, or that the real one lacks, and can choose the wrong order."], "values": {"formation_energy_eV_per_atom": -0.143, "energy_above_hull_meV_per_atom": 69, "cohesive_energy_eV_per_atom": 5.17, "band_gap_eV": 0.0, "states_at_fermi_level_per_eV_per_atom": 0.83, "unenhanced_sommerfeld_coefficient_mJ_per_K2_per_mol_of_atoms": 1.95, "density_g_per_cm3": 7.36, "volume_Å3_per_atom": 15.13, "magnetic_order": "antiferromagnetic", "kind_of_order_is_decided_in_this_method": true, "net_moment_μB_per_formula_unit": 0.0, "dimensions_of_bonding": 3, "is_polar": true, "nearest_neighbours_Å": {"V–Co": 2.42, "V–V": 2.43, "Zr–Co": 2.84}, "neighbours": {"Zr1": "5 Co (1 at 2.85, 2 at 2.89 and 2 at 2.97 Å), 7 V (2 at 2.97, 3 at 2.98 and 2 at 3.05 Å) and 4 Zr (1 at 3.03, 2 at 3.08 and 1 at 3.29 Å)", "Zr2": "7 Co at 2.84 to 2.99 Å, 5 V (1 at 2.97, 2 at 2.99 and 2 at 3.03 Å) and 4 Zr (1 at 3.03, 1 at 3.05 and 2 at 3.08 Å)", "V1": "4 V (2 at 2.43 and 2 at 2.52 Å), 2 Co at 2.56 Å and 6 Zr (2 at 2.97 and 4 at 3.05 Å) [icosahedron]", "V2": "6 Co (2 at 2.42, 2 at 2.44 and 2 at 2.52 Å) and 6 Zr (2 at 2.98 and 4 at 2.99 Å) [icosahedron]", "V3": "4 V at 2.43 to 2.59 Å, 2 Co at 2.57 Å and 6 Zr (2 at 2.97, 2 at 2.98 and 2 at 3.03 Å) [icosahedron]", "Co1": "4 V (1 at 2.42, 1 at 2.56 and 2 at 2.57 Å), 2 Co at 2.58 Å and 6 Zr at 2.85 to 2.99 Å [icosahedron]", "Co2": "2 V at 2.44 and 2.52 Å, 4 Co (1 at 2.50, 2 at 2.58 and 1 at 2.62 Å) and 6 Zr (2 at 2.84, 2 at 2.89 and 2 at 2.98 Å) [icosahedron]"}, "lowest_mixture_of_other_formulas": [{"formula": "V3Co", "space_group": "Pm-3n", "share_of_atoms": 0.444, "formation_energy_eV_per_atom": -0.16, "structure_is_from": "the Materials Project"}, {"formula": "ZrCo", "space_group": "Pm-3m", "share_of_atoms": 0.444, "formation_energy_eV_per_atom": -0.318, "structure_is_from": "the Materials Project"}, {"formula": "Zr", "share_of_atoms": 0.111}], "energy_above_that_mixture_meV_per_atom": 69}, "structure": {"cell": {"a": 8.353, "b": 5.126, "c": 8.482}, "sites": [["Zr", "4c", 0.1969, 0, 0], ["Zr", "4c", 0.3175, 0, 0.3372], ["V", "2a", 0, 0, 0.496], ["V", "2b", 0.5, 0, 0.8155], ["V", "4d", 0, 0.2475, 0.2515], ["Co", "4c", 0.2522, 0, 0.6684], ["Co", "4e", 0.5, 0.2443, 0.0735]], "relaxed_in": "r²SCAN", "before_relaxation": {"source": "a calculated one from the Materials Project", "space_group": "Amm2", "cell": {"a": 8.398, "b": 5.148, "c": 8.553}, "sites": [["Zr", "4c", 0.198, 0, 0], ["Zr", "4c", 0.3185, 0, 0.3366], ["V", "2a", 0, 0, 0.4934], ["V", "2b", 0.5, 0, 0.8108], ["V", "4d", 0, 0.2478, 0.2514], ["Co", "4c", 0.252, 0, 0.6677], ["Co", "4e", 0.5, 0.2446, 0.0701]]}}, "notes_on_the_results": {"notes": ["Another structure of this formula, one from the Materials Project in space group Amm2 too but with its atoms arranged differently, lies 7 meV per atom below the crystal. That structure has a formation energy of −0.150 eV per atom and 14.9 Å³ per atom, and is listed with 12 atoms in its primitive cell. On its own mesh of k-points, that structure's gap is zero in r²SCAN."]}, "run_times": {"relaxation_and_ground_state": ["The learned potential PET-OMat, first guess at the structure, which DFT may not use (12 atoms): 13 s on 4 vCPUs (AMD EPYC).", "r²SCAN single point (12 atoms, 48 k-points, spin-polarised): 2.2 min on 4 vCPUs (Intel Xeon).", "r²SCAN relaxation, 3 runs (spin-polarised): from 69 s (12 atoms, 256 k-points, 6 steps) to 4.1 min (12 atoms, 240 k-points, 7 steps) on 16 vCPUs (Intel Xeon), summing to 7.0 min.", "r²SCAN single point, 7 runs (12 atoms, light settings): from 25 s (180 k-points) to 1.8 min (180 k-points, spin-polarised) on 4 vCPUs (Intel Xeon), summing to 7.8 min.", "r²SCAN single point, 22 runs (spin-polarised): from 30 s (12 atoms, 180 k-points, light settings) to 1.7 min (24 atoms, 240 k-points) on 16 vCPUs (Intel Xeon), summing to 21 min.", "r²SCAN single point with band energies (24 atoms, 240 k-points, bands at 136 k-points, spin-polarised): 4.9 min on 16 vCPUs (Intel Xeon).", "Together these used 9.4 vCPU-hours."]}}